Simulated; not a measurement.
{"formula": "Ta5Mo4Au", "space_group": "P4/mmm", "property": "orbital make-up of the electronic states", "method": {"name": "r²SCAN, with Löwdin's projections of the states", "program": "our DFT code", "known_error": "In our tests on 61 crystals, our DFT code and VASP agreed within 0.05 eV on a centre and 1 point on a share nine times in ten, but another choice of orbitals often changes a share by 10 to 60% of itself, and typically moves a centre by 0.1 eV, or by 0.3 for an early metal's d and 0.7 for a metal's p."}, "notes": ["Our DFT code projects the states on free atoms' orbitals, made orthogonal by Löwdin's method, and our own script averages over energy, so counts and shares are approximate.", "A shell's centre is the mean energy of the middle 80% of its filled states, over all its element's atoms, and its marks are the means around their 10% and 90% points. Its count includes its share of the bonds, so a formally empty shell has one too.", "Energies are from the Fermi level, and states are counted down to −12 eV, or −17 for Ta 5d and Mo 4d. A shell may have gaps between its marks, so its centre is a mean and needn't be a level. Weight in a distant band can pull a mark far out, and the centre too.", "Densities of states are of both spins, and are converged to about 5%, except beside narrow peaks and in dips. Those at the Fermi level are averaged over about 0.1 eV, so beside a steep edge they take in its tail.", "The rest of the states lies in shells that aren't named, such as most elements' outer s, or in no orbital, as between the atoms. Most metals' empty p shells aren't projected on, so their neighbours' counts and shares take in part of that weight.", "These states are calculated without spin–orbit coupling, which would split Au 5d and Ta 5d."], "values": {"filled_shells": {"Ta 5d": {"electrons_per_atom": 3.9, "centre_eV": -2.29, "lower_mark_eV": -4.7, "upper_mark_eV": -0.6}, "Mo 4d": {"electrons_per_atom": 5.4, "centre_eV": -2.16, "lower_mark_eV": -4.1, "upper_mark_eV": -0.6}, "Au 5d": {"electrons_per_atom": 9.4, "centre_eV": -5.67, "lower_mark_eV": -6.6, "upper_mark_eV": -3.4}}, "states_at_the_fermi_level_per_eV_per_atom": 0.83, "mean_states_per_eV_per_atom_in_ranges_from_the_fermi_level": {"−1.5 to 0 eV": 1.04, "−0.3 to 0 eV": 0.69, "0 to 0.3 eV": 0.8, "0 to 1.5 eV": 0.49}, "shares_at_the_fermi_level_percent": {"Ta 5d": 48, "Mo 4d": 32, "Au 5d": 4, "the rest": 16}, "states_at_the_fermi_level_per_eV_per_atom_of_its_element": {"Ta 5d": 0.8, "Mo 4d": 0.66, "Au 5d": 0.35}}, "structure": {"cell": {"a": 3.252, "c": 15.999}, "sites": [["Ta", "1a", 0, 0, 0], ["Ta", "2g", 0, 0, 0.1992], ["Ta", "2g", 0, 0, 0.3921], ["Mo", "2h", 0.5, 0.5, 0.0997], ["Mo", "2h", 0.5, 0.5, 0.301], ["Au", "1d", 0.5, 0.5, 0.5]], "relaxed_in": "r²SCAN", "starting_structure": "a calculated one from the Alexandria database"}, "ground_state": {"method": "r²SCAN", "program": "our DFT code", "energy_above_hull_meV_per_atom": 42, "magnetic_order": "none"}, "notes_on_the_results": {"notes": ["Within 1.5 eV of the Fermi level the density of states, per eV and atom and averaged over about 0.1 eV, is highest (1.40) at −0.95 eV. Within 1.5 eV of the Fermi level it is lowest (0.31) at +0.85 eV."]}, "run_times": {"this_property": ["Our DFT code, r²SCAN single point with density of states (10 atoms, 363 k-points, 2,000-point k-mesh for the density of states): 18 s on 16 vCPUs (AMD EPYC)."]}}